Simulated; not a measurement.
{"formula": "Ag2PbGeS4", "space_group": "Ama2", "property": "Pockels effect", "method": {"name": "r²SCAN perturbation theory for χ⁽²⁾, the Raman tensors, the Born charges and the vibrations at Γ, in a clamped cell at 0 K and at low optical frequency", "program": "The DFT code, with our own scripts for combining those by Veithen, Gonze and Ghosez's formula", "known_error": "In our tests on ten bulk crystals with gaps over 1.5 eV in r²SCAN, a main entry was typically 16% from the measured one and 0.6 to 1.3 times it, but three or four times off against films of AlN and GaN, and other entries were rougher."}, "notes": ["r is in Voigt's notation, with x, y and z along a, b and c. Symmetry gives the entries that aren't listed, and all change sign in the inverted crystal.", "Each largest value is over all polarisations of the light and directions of the field. The field's sense, which isn't given, is the one that makes r positive, and its parts' signs follow that.", "A field E changes the refractive index n by −n³rE/2.", "Where a cation has a lone pair, as Pb, Bi and Sn can, r²SCAN can greatly overstate the polar distortion, as it did in PbTiO₃ and Sn₂P₂S₆.", "The values leave out spin–orbit coupling.", "The remaining notes are on the crystal's structure and ground state.", "r²SCAN puts Cu's and Ag's filled d levels too high, so such a compound's gap is typically 0.6 to 1.1 eV too narrow, and can close.", "With spin–orbit coupling a gap in r²SCAN is usually too narrow, so it needn't be nearer the real one than the gap without."], "values": {"largest_r_pm_per_V": 17.6, "largest_n3r_pm_per_V": 382, "largest_n3r_over_the_permittivity_along_the_field_pm_per_V": 12.3, "of_the_largest_r": {"light_polarised": "at θ = 43° from z and φ = 0° from x", "field": "at θ = 63° from z and φ = 0° from x", "electrons_part_pm_per_V": 1.95, "ions_part_pm_per_V": 15.7, "clamped_permittivity_along_the_field": 38.3, "vibrations_that_give_most": [{"frequency_cm-1": 36, "part_pm_per_V": 6.54, "kinetic_energy": "44% on Ag, 35% on Pb and 15% on S"}, {"frequency_cm-1": 40, "part_pm_per_V": 4.32, "kinetic_energy": "84% on Pb"}, {"frequency_cm-1": 67, "part_pm_per_V": 2.11, "kinetic_energy": "32% on Pb, 31% on Ag, 24% on S and 13% on Ge"}]}, "of_the_largest_n3r_over_the_permittivity": {"light_polarised": "at θ = 39° from z and φ = 0° from x", "field": "at θ = 27° from z and φ = 0° from x", "refractive_index": 2.781, "r_pm_per_V": 14.3, "electrons_part_pm_per_V": 1.56, "ions_part_pm_per_V": 12.8, "clamped_permittivity_along_the_field": 25.1, "vibrations_that_give_most": [{"frequency_cm-1": 67, "part_pm_per_V": 4.41, "kinetic_energy": "32% on Pb, 31% on Ag, 24% on S and 13% on Ge"}, {"frequency_cm-1": 36, "part_pm_per_V": 3.22, "kinetic_energy": "44% on Ag, 35% on Pb and 15% on S"}]}, "r_pm_per_V": {"r51": 15.8, "r33": 10.2, "r13": 5.33, "r23": 2.47, "r42": -2.05}, "electrons_parts_pm_per_V": {"r51": 1.69, "r33": 0.48, "r13": 1.6, "r23": -1.22, "r42": -1.22}, "ions_parts_pm_per_V": {"r51": 14.1, "r33": 9.74, "r13": 3.73, "r23": 3.69, "r42": -0.83}, "refractive_indices_for_light_polarised": {"along a": 2.831, "along b": 2.751, "along c": 2.75}}, "structure": {"cell": {"a": 10.184, "b": 10.399, "c": 6.887}, "sites": [["Ag", "8c", 0.099, 0.117, 0], ["Pb", "4a", 0, 0, 0.484], ["Ge", "4b", 0.25, 0.2986, 0.4461], ["S", "4b", 0.25, 0.1172, 0.6148], ["S", "4b", 0.25, 0.4599, 0.6574], ["S", "8c", 0.0692, 0.3025, 0.2628]], "relaxed_in": "r²SCAN", "starting_structure": "a calculated one from the Materials Project"}, "ground_state": {"method": "r²SCAN", "program": "dft", "energy_above_hull_meV_per_atom": 0, "magnetic_order": "none"}, "notes_on_the_results": {"notes": ["The electrons' response keeps r²SCAN's own gap, which is about 1.8 eV on its k-mesh, though a mesh can miss the band edges. The cell is clamped, as above its acoustic resonances, so the part that a piezoelectric strain adds is left out.", "The product n³r is largest for about the same light and field as r."]}, "run_times": {"this_property": ["r²SCAN DFPT Raman tensors and χ⁽²⁾ with their ground state (16 atoms, 48 k-points, 196-point k-mesh for the density and further k-points of its own for the field's response): 10 min on 16 vCPUs (Intel Xeon).", "r²SCAN DFPT Γ-point phonons, permittivity and Born charges with their ground state (16 atoms, 48 k-points, further k-points of its own for the field's response): 12 min on 4 vCPUs (Intel Xeon Platinum 8488C).", "r²SCAN DFPT Γ-point phonons with their ground state (16 atoms, 180 k-points): 8 s on one H100 GPU.", "Together these used 3.6 vCPU-hours and 8 s of an H100."]}}